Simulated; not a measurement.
{"formula": "Y5Mg4Ga", "space_group": "P4/mmm", "property": "plasma frequency and Fermi velocity", "method": {"name": "r²SCAN", "program": "The DFT code and BoltzTraP2 26.3.1", "known_error": "In our tests on 28 metals, its plasma frequencies missed the measured ones by 13% in the median and were mostly too high, most of all in the magnets Fe and FeSn, at 1.7 and 2.6 times the measured."}, "notes": ["BoltzTraP2 interpolated the bands from 1368 irreducible k-points. The sums over the Fermi surface are at 300 K, without spin–orbit coupling. The plasma frequency is Drude's, unscreened. All electrons are taken to have one mean free path λ, which isn't calculated. Correlations that make electrons heavier are left out.", "These are the figures of the magnetic order that is given, and can change much with that order."], "caution": "The crystal's structure or ground state is in some doubt; see the notes after the results.", "structure": {"cell": {"a": 3.73, "c": 19.11}, "sites": [["Y", "1a", 0, 0, 0], ["Y", "2g", 0, 0, 0.2067], ["Y", "2g", 0, 0, 0.4114], ["Mg", "2h", 0.5, 0.5, 0.1035], ["Mg", "2h", 0.5, 0.5, 0.3074], ["Ga", "1d", 0.5, 0.5, 0.5]], "relaxed_in": "r²SCAN", "starting_structure": "a calculated one from the Alexandria database"}, "values": {"plasma_frequency_eV": 2.67, "rms_fermi_velocity_1e5_m_per_s": 3.28, "resistivity_times_mean_free_path_1e-16_ohm_m2": 25.0, "lowest_plasma_frequency_eV": 2.21, "highest_plasma_frequency_eV": 2.88, "resistivity_times_mean_free_path_along_best_axis_1e-16_ohm_m2": 21.3, "resistivity_times_mean_free_path_along_worst_axis_1e-16_ohm_m2": 38.6, "spin_polarisation_of_current_percent": 3}, "ground_state": {"method": "r²SCAN", "program": "dft", "energy_above_hull_meV_per_atom": 24, "magnetic_order": "ferromagnetic", "kind_of_order_is_decided_in_this_method": false}, "notes_on_the_results": {"notes": ["The plasma frequency is 2.88 eV in the ab plane and 2.21 along c, with a root mean square of 2.67.", "The resistivity times λ is 21.3 × 10⁻¹⁶ Ω m² in the ab plane and 38.6 along c, with a harmonic mean of 25.0.", "The mean plasma frequency is 1.92 eV for the majority spin and 1.86 eV for the minority spin, which add in squares. In these sums the two spins have 0.36 and 0.31 states per eV and atom, with root-mean-square velocities of 3.21 and 3.36 × 10⁵ m/s. With one relaxation time, the current's spin polarisation is 3%, in favour of the majority spin.", "The remaining notes are on the crystal's structure and ground state.", "The magnetic order is undecided, since a rougher run with opposed spins, which are slight within the atomic spheres, ended near or below parallel spins and wasn't followed up. DFT often gives a metal weak moments that the real one lacks, so this one's may not be real."]}, "run_times": {"this_property": ["r²SCAN single point with band energies, 10 runs (10 atoms, 507 k-points, spin-polarised): from 16 s (bands at 45 k-points) to 36 s (bands at 546 k-points) on 16 vCPUs (AMD EPYC), summing to 4.8 min.", "BoltzTraP2, band interpolation and Boltzmann transport, 5 runs (10 atoms, 18 bands): from 6 s (45 irreducible k-points) to 25 s (1,368 irreducible k-points) on 4 vCPUs (AMD EPYC), summing to 56 s.", "Together these used 80 vCPU-minutes."]}}